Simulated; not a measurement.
{"formula": "Rb3LiPtO4", "space_group": "C2/c", "property": "electric field gradients and quadrupole couplings", "method": {"name": "r²SCAN", "program": "dft", "known_error": "In our tests on 74 crystals, none a known magnet or with a U, 83 quadrupole couplings lay typically 10% from the measured ones, but small ones can be far off, and in four salts with nearly degenerate d orbitals Fe's Mössbauer splittings were mostly 1.6 to 3 times too large."}, "notes": ["The gradients are for atoms at rest. Vzz is the tensor's principal value of largest size. A coupling is the size of eQVzz/h, for the isotope's tabulated quadrupole moment Q (Stone, IAEA, INDC(NDS)-0833, 2021). A site's number counts its element's sites in the structure's order.", "Spin–orbit coupling is left out, which can move the gradients at and beside Pt. In our tests it moved some heavy elements' by next to nothing, and Bi's in Bi₂Se₃ by over half.", "The gradients are those of the magnetic state, whose order, uneven filling of the orbitals or slight distortion can give a site a gradient or an asymmetry that the structure's symmetry forbids. Where it makes a site's atoms differ, the largest is given. An NQR line leaves out the hyperfine field of that order, which would split it.", "The remaining notes are on the crystal's structure and ground state.", "The magnetic orders were compared without spin–orbit coupling, which is strong on Pt, and can change which is lowest.", "r²SCAN can choose the wrong magnetic order, or give one to a crystal that really has none."], "caution": "The crystal's structure or ground state is in some doubt; see the notes after the results.", "structure": {"cell": {"a": 10.89, "b": 10.127, "c": 6.081, "beta": 105.13}, "sites": [["Rb", "4e", 0, 0.0921, 0.25], ["Rb", "8f", 0.1607, 0.4089, 0.4838], ["Li", "4e", 0, 0.7738, 0.25], ["Pt", "4c", 0.25, 0.25, 0], ["O", "8f", 0.0931, 0.3223, 0.0202], ["O", "8f", 0.1544, 0.1406, 0.7394]], "relaxed_in": "r²SCAN", "starting_structure": "a guess, made by putting other elements into another crystal's structure, and relaxing or resizing it with learned potentials"}, "values": {"sites": {"Rb1": {"Vzz_1e21_V_per_m2": -3.75, "asymmetry": 0.29, "isotope": "87Rb", "quadrupole_coupling_size_MHz": 12.1, "highest_NQR_line_MHz": 6.13}, "Rb2": {"Vzz_1e21_V_per_m2": 4.79, "asymmetry": 0.5, "isotope": "87Rb", "quadrupole_coupling_size_MHz": 15.5, "highest_NQR_line_MHz": 8.05}, "Li": {"Vzz_1e21_V_per_m2": -0.151, "asymmetry": 0.19, "Vzz_axis": "at 28° to its shortest bond (to O)", "isotope": "7Li", "quadrupole_coupling_size_MHz": 0.146, "highest_NQR_line_MHz": 0.074}, "Pt": {"Vzz_1e21_V_per_m2": null}, "O1": {"Vzz_1e21_V_per_m2": -7.78, "asymmetry": 0.12, "isotope": "17O", "quadrupole_coupling_size_MHz": 4.82, "highest_NQR_line_MHz": 1.44}, "O2": {"Vzz_1e21_V_per_m2": 10.1, "asymmetry": 0.35, "isotope": "17O", "quadrupole_coupling_size_MHz": 6.26, "highest_NQR_line_MHz": 1.83}}}, "ground_state": {"method": "r²SCAN", "program": "dft", "energy_above_hull_meV_per_atom": 0, "magnetic_order": "antiferromagnetic", "kind_of_order_is_decided_in_this_method": false}, "notes_on_the_results": {"notes": ["In 10²¹ V/m², Vzz comes out as −21.6 (asymmetry 0.75) at Pt. That isn't given as a value, since it's what is left of large parts that cancel, on which our codes have disagreed.", "The remaining notes are on the crystal's structure and ground state.", "The magnetic order is undecided, since the lowest states are too close to rank with confidence.", "The gap depends on the order: in r²SCAN and on the same k-points, another state, with a net moment of 2.0 μB per formula unit, has a gap that is 0.16 eV narrower.", "Without a U, the gap in r²SCAN of a compound with moments on an open d shell can be several times too narrow."]}, "run_times": {"this_property": ["r²SCAN single point with electric field gradients (18 atoms, 120 k-points, spin-polarised): 54 s on 16 vCPUs (Intel Xeon)."]}}